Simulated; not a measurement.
{"formula": "Tb8CrTe13Cl", "space_group": "Cmc2_1", "property": "plasma frequency and Fermi velocity", "method": {"name": "r²SCAN+rVV10", "program": "Our DFT code and BoltzTraP2 26.3.1", "known_error": "In our tests on 28 metals, its plasma frequencies missed the measured ones by 13% in the median and were mostly too high, most of all in the magnets Fe and FeSn, at 1.7 and 2.6 times the measured."}, "notes": ["BoltzTraP2 interpolated the bands from 260 irreducible k-points. The sums over the Fermi surface are at 300 K, without spin–orbit coupling. The plasma frequency is Drude's, unscreened. All electrons are taken to have one mean free path λ, which isn't calculated. Correlations that make electrons heavier are left out.", "These are the figures of the magnetic order that is given, and can change much with that order.", "The remaining notes are on the crystal's structure and ground state.", "Tb is calculated as trivalent, with its 4f electrons held in the core, so their moment and levels are left out. Its PAW file is pslibrary's, regenerated with an added f projector that was set by agreement with VASP.", "r²SCAN+rVV10 can give a metal moments that are too large, or that the real one lacks, and can choose the wrong order."], "caution": "Some of these results are doubtful; see the notes after them.", "structure": {"cell": {"a": 4.172, "b": 26.421, "c": 23.685}, "sites": [["Tb", "4a", 0, 0.0181, 0], ["Tb", "4a", 0, 0.0521, 0.3338], ["Tb", "4a", 0, 0.1073, 0.1621], ["Tb", "4a", 0, 0.1477, 0.4955], ["Tb", "4a", 0, 0.2753, 0.1827], ["Tb", "4a", 0, 0.3068, 0.5098], ["Tb", "4a", 0, 0.368, 0.3427], ["Tb", "4a", 0, 0.4407, 0.1749], ["Cr", "4a", 0, 0.2914, 0.8369], ["Te", "4a", 0, 0.0622, 0.7774], ["Te", "4a", 0, 0.1307, 0.941], ["Te", "4a", 0, 0.1435, 0.6364], ["Te", "4a", 0, 0.1731, 0.2727], ["Te", "4a", 0, 0.2024, 0.7799], ["Te", "4a", 0, 0.2435, 0.4017], ["Te", "4a", 0, 0.2747, 0.0431], ["Te", "4a", 0, 0.3043, 0.6422], ["Te", "4a", 0, 0.3776, 0.8974], ["Te", "4a", 0, 0.4142, 0.5629], ["Te", "4a", 0, 0.4343, 0.0376], ["Te", "4a", 0, 0.4497, 0.7364], ["Te", "4a", 0, 0.4814, 0.3992], ["Cl", "4a", 0, -0.0006, 0.1316]], "relaxed_in": "r²SCAN+rVV10", "starting_structure": "a measured one from the Crystallography Open Database"}, "values": {"plasma_frequency_eV": 0.35, "rms_fermi_velocity_1e5_m_per_s": 2.01, "resistivity_times_mean_free_path_1e-16_ohm_m2": 960, "lowest_plasma_frequency_eV": 0.31, "highest_plasma_frequency_eV": 0.42, "resistivity_times_mean_free_path_along_best_axis_1e-16_ohm_m2": 802, "resistivity_times_mean_free_path_along_worst_axis_1e-16_ohm_m2": null, "spin_polarisation_of_current_percent": -20}, "ground_state": {"method": "r²SCAN+rVV10", "program": "our DFT code", "energy_above_hull_meV_per_atom": 0, "magnetic_order_without_4f_moments": "ferromagnetic", "kind_of_order_is_decided_in_this_method": false}, "notes_on_the_results": {"notes": ["The plasma frequency is 0.42 eV along a, 0.32 along b and 0.31 along c, with a root mean square of 0.35.", "The resistivity times λ is 802 × 10⁻¹⁶ Ω m² along a, 940 along b and 1200 along c, with a harmonic mean of 960. A product of over 999 isn't given as a value, since it is only rough, and the k-mesh's noise can make it far too low.", "The mean plasma frequency is 0.22 eV for the majority spin and 0.27 eV for the minority spin, which add in squares. In these sums the two spins have 0.02 and 0.01 states per eV and atom, with root-mean-square velocities of 1.58 and 2.61 × 10⁵ m/s. With one relaxation time, the current's spin polarisation is 20%, in favour of the minority spin.", "In this method it has few carriers, whose number rests on a slight overlap of the bands, so these figures are only rough.", "The remaining notes are on the crystal's structure and ground state.", "The magnetic order is undecided, since the lowest states are too close to rank with confidence.", "The ground state's bands, in r²SCAN+rVV10, touch or overlap only slightly, and that functional can close a real gap.", "The ground state leaves out spin–orbit coupling, which would change its few states at the Fermi level."]}, "run_times": {"this_property": ["Our DFT code, r²SCAN+rVV10 single point with band energies, 11 runs (46 atoms, 96 k-points, spin-polarised): from 5.6 min (bands at 27 k-points) to 27 min (bands at 160 k-points) on 16 vCPUs (Intel Xeon), summing to 3.2 h.", "BoltzTraP2, band interpolation and Boltzmann transport, 4 runs (46 atoms): from 3 s (21 bands, 260 irreducible k-points) to 5 s (19 bands, 110 irreducible k-points) on 4 vCPUs, summing to 16 s.", "Together these used 51 vCPU-hours."]}}